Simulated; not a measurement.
{"material": "amorphous As₃₃Sb₂₆Se₄₁", "nominal_atomic_percent": {"As": 33.0, "Sb": 26.0, "Se": 41.0}, "how_its_cells_were_made": "A learned potential (a NEP) cooled 6 melts of about 100 atoms (starting temperature 1200 K) at 0.7 K/ps, under 0.3 GPa, and another, PET-MAD, annealed them. VASP, in r²SCAN+rVV10 without spin, then relaxed each glass's atoms and volume at 0 K. The melts were cooled under a load, which was chosen to bring six trial glasses near their measured densities. So fast a quench leaves more disorder than a real glass has, and the composition may really crystallise or unmix.", "cell": "Number 5 of 6. One cell's values scatter about the glass's.", "atoms_in_the_cell": {"As": 32, "Sb": 26, "Se": 40}, "structure": {"method": "A learned potential's quench, last relaxed in r²SCAN+rVV10 by our DFT code.", "cubic_cell_side_angstrom": 14.32, "positions_angstrom": {"As": [[10.08, 3.41, 5.39], [9.79, 2.5, 13.69], [9.33, 4.09, 8.22], [8.72, 4.77, 10.54], [9.66, 9.77, 8.81], [0.82, 14.2, 0.33], [10.51, 3.33, 11.48], [1.22, 2.04, 1.48], [4.5, 2.67, 0.14], [9.02, 0.5, 12.48], [3.55, 7.24, 7.81], [10.72, 0.6, 9.73], [3.54, 1.42, 2.14], [2.41, 11.68, 7.98], [12.02, 4.76, 6.29], [7.72, 3.69, 0.01], [11.72, 1.33, 7.63], [1.4, 8.36, 8.39], [8.47, 6.0, 13.69], [10.13, 8.15, 1.84], [11.78, 5.37, 12.07], [10.78, 1.11, 4.68], [7.94, 7.01, 1.6], [2.16, 3.18, 13.8], [6.88, 3.49, 11.44], [7.12, 1.07, 11.03], [10.4, 4.43, 3.2], [0.94, 1.87, 6.9], [13.86, 0.14, 8.04], [7.22, 4.62, 7.06], [10.45, 6.23, 7.57], [1.83, 1.46, 12.04]], "Sb": [[9.51, 12.31, 9.77], [7.49, 12.48, 6.35], [4.33, 8.79, 14.07], [4.73, 12.2, 1.8], [7.85, 4.54, 2.67], [13.46, 1.66, 11.89], [0.47, 9.06, 11.56], [1.59, 14.29, 5.11], [11.73, 6.75, 3.57], [7.02, 0.82, 3.37], [1.16, 6.44, 14.16], [4.17, 11.86, 11.5], [4.82, 4.47, 9.91], [4.86, 10.53, 8.15], [12.28, 3.21, 1.7], [13.27, 11.12, 0.79], [2.03, 5.49, 6.53], [10.06, 9.92, 12.74], [8.5, 6.52, 5.64], [11.45, 10.99, 4.0], [4.6, 8.32, 5.54], [0.68, 9.37, 5.99], [12.33, 10.22, 8.73], [3.24, 5.24, 2.95], [2.85, 1.33, 8.69], [8.07, 13.06, 14.27]], "Se": [[9.43, 9.36, 3.84], [11.51, 11.66, 11.55], [12.77, 8.13, 10.2], [5.16, 6.01, 4.51], [5.89, 9.91, 1.51], [13.63, 5.41, 2.33], [6.38, 6.16, 8.71], [4.86, 4.91, 0.88], [6.98, 12.56, 3.13], [2.89, 10.93, 13.61], [1.92, 12.43, 10.2], [12.84, 0.29, 14.03], [13.87, 13.0, 6.08], [12.92, 1.66, 3.76], [0.54, 12.73, 2.18], [8.45, 1.15, 8.99], [7.79, 11.21, 12.45], [13.66, 4.15, 12.89], [0.3, 6.22, 8.32], [6.45, 12.51, 8.8], [4.61, 3.01, 7.77], [3.58, 13.28, 6.55], [10.8, 5.8, 14.24], [7.39, 0.77, 5.92], [3.89, 2.84, 3.99], [2.59, 8.06, 1.51], [5.56, 13.73, 14.14], [4.52, 9.51, 10.46], [2.18, 7.08, 11.83], [13.35, 9.55, 2.89], [12.44, 9.01, 6.33], [1.64, 3.07, 10.25], [13.55, 8.1, 13.7], [1.16, 7.19, 4.69], [7.07, 8.62, 6.41], [9.98, 12.49, 7.02], [12.57, 3.52, 8.32], [9.33, 8.4, 10.74], [11.01, 12.04, 1.55], [9.49, 1.09, 2.54]]}}, "density": {"method": "The volume that VASP's r²SCAN+rVV10 gave after the learned potential's quench.", "known_error": "It was about 4% under the measured density in 32 chalcogenide glasses and films.", "g_per_cm3": 4.93}, "thermal_conductivity": {"method": "Calculated by the harmonic theory of Allen and Feldman, in r²SCAN+rVV10 without spin, by our plane-wave PAW DFT code. That relaxed the cell's atoms again at its volume, to 0.003 eV/Å, and found its force constants by perturbation theory, at 300 eV and Γ. They were interpolated to 4×4×4 wavevectors, with the long-ranged forces of the Born charges. A mode's diffusivity sums its couplings to the others by the heat flux, and we gave that sum's delta function a Gaussian's standard deviation of 0.37 meV, which is four spacings of the lower half of the modes. The modes have Bose–Einstein statistics, and the structure is frozen at every temperature. Anharmonicity, the long free paths of sound waves, any electrons' heat and a film's interfaces are left out.", "known_error": "It usually reads low, and it failed its check on changes. For about 35 chalcogenide glasses and films at room temperature, it gave a median of about 0.75 of the measured value, and 0.6 to 1.15 for eight in ten. Most bulk selenides read about 0.7, as did Ge₂Sb₂Te₅, the best-measured film, while one laboratory's films and two Te-rich glasses mostly read high. It followed the changes among bulk Ge–Ga–Se glasses, but among like tellurides it did worse than assuming none. Other temperatures are unchecked, and many such glasses soften or crystallise below 600 K.", "at_300_k_w_per_m_k": 0.139, "along_x_y_and_z_at_300_k_w_per_m_k": [0.135, 0.124, 0.158], "by_temperature_w_per_m_k": {"100 K": 0.125, "150 K": 0.133, "200 K": 0.136, "250 K": 0.138, "300 K": 0.139, "400 K": 0.14, "500 K": 0.14, "600 K": 0.14}}, "dielectric_response": {"method": "Perturbation theory in r²SCAN+rVV10 by our DFT code, on one shifted k-point, with the ions' part from the harmonic modes at Γ. One soft mode can dominate that part in a cell.", "known_error": "These weren't checked against measurements, and defect levels in a quenched cell's gap can inflate them. In 99 chalcogenide cells the electronic constant was a median 6% above that of a method in VASP, and the static one 9%. In this cell, the program warned that the k-points may be too few for this response.", "electronic_dielectric_constant": 10.9, "static_dielectric_constant": 16.6, "mean_born_charges_e": {"As": 0.25, "Sb": 2.31, "Se": -1.7}}, "run_times": ["r²SCAN+rVV10 relaxation, perturbation theory with a field and Allen–Feldman sums in our DFT code (98 atoms): 1,189 s on 16 vCPUs (AMD EPYC)."]}